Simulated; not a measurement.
{"formula": "LaSe2", "space_group": "I4/mmm", "property": "electric field gradients and quadrupole couplings", "method": {"name": "r²SCAN+rVV10", "program": "dft", "known_error": "In our tests on 74 crystals, 83 quadrupole couplings of various elements lay typically 10% from the measured ones, and within 25% four times in five, though small ones can be far off."}, "notes": ["The gradients are for atoms at rest. Vzz is the tensor's principal value of largest size. A coupling is the size of eQVzz/h, for the isotope's tabulated quadrupole moment Q (Stone, IAEA, INDC(NDS)-0833, 2021). A site's number counts its element's sites in the structure's order."], "caution": "Some of these results are doubtful; see the notes after them.", "structure": {"cell": {"a": 4.213, "c": 17.266}, "sites": [["La", "4e", 0, 0, 0.1375], ["Se", "4c", 0, 0.5, 0], ["Se", "4e", 0, 0, 0.3162]], "relaxed_in": "r²SCAN+rVV10", "starting_structure": "a calculated one from the Alexandria database"}, "values": {"sites": {"La": {"Vzz_1e21_V_per_m2": -0.53, "asymmetry": 0.0, "Vzz_axis": "along c (towards a neighbouring Se)", "isotope": "139La", "quadrupole_coupling_size_MHz": 2.63, "highest_NQR_line_MHz": 0.563}, "Se1": {"Vzz_1e21_V_per_m2": -24.9, "asymmetry": 0.38}, "Se2": {"Vzz_1e21_V_per_m2": -6.06, "asymmetry": 0.0}}}, "ground_state": {"method": "r²SCAN+rVV10", "program": "dft", "energy_above_hull_meV_per_atom": 53, "magnetic_order": "none"}, "notes_on_the_results": {"notes": ["At Se1 and Se2, a coarser mesh of k-points may change the gradient by up to a quarter, or by 0.04 × 10²¹ V/m² where it is small.", "The remaining notes are on the crystal's structure and ground state.", "The crystal lies 53 meV per atom above another structure of this formula, one from the Materials Project in space group P2_1/c."]}, "run_times": {"this_property": ["r²SCAN+rVV10 single point with electric field gradients (6 atoms, 2,700 k-points): 14 s on 16 vCPUs (Intel Xeon).", "r²SCAN+rVV10 single point with electric field gradients (6 atoms, 1,125 k-points): 40 s on 4 vCPUs (Intel Xeon).", "Together these used 6.4 vCPU-minutes."]}}